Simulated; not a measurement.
{"formula": "Ti11Co4In9", "space_group": "Cmmm", "property": "Bader charges", "method": {"name": "r²SCAN, with Bader's analysis of the density", "program": "our DFT code", "known_error": "In our tests on over 100 crystals, our DFT code's and VASP's mean charges of an element differed by 0.01 e in the median, and by about 0.3 e at most, in perchlorates, where our DFT code's match a calculation with all the electrons."}, "notes": ["Sites are numbered by element in the order of the structure's list, and are given only where an element's atoms differ by 0.05 e or more.", "A Bader charge is not an oxidation state: in a salt it's usually smaller, and in an alloy it also counts how the atoms share the space.", "Our own script averages the atoms' charges, and gives any maximum of the density on a bond between two like atoms of a non-metal or metalloid to those atoms.", "Electrons between the atoms, as in an electride, count as an atom's unless the density has a maximum there.", "The remaining notes are on the crystal's structure and ground state.", "r²SCAN puts the magnetic metals Cr, Fe and Co too low in energy beside many of their compounds, so one that has been made can seem unstable, most of all where that element is among its competing phases.", "r²SCAN can give a metal moments that are too large, or that the real one lacks, and can choose the wrong order."], "structure": {"cell": {"a": 13.632, "b": 19.75, "c": 3.067}, "sites": [["Ti", "2a", 0, 0, 0], ["Ti", "4g", 0.3179, 0, 0], ["Ti", "4i", 0, 0.1464, 0], ["Ti", "4i", 0, 0.3739, 0], ["Ti", "8p", 0.2492, 0.3267, 0], ["Co", "8q", 0.1462, 0.3983, 0.5], ["In", "2c", 0.5, 0, 0.5], ["In", "8q", 0.1056, 0.2551, 0.5], ["In", "8q", 0.1508, 0.0733, 0.5]], "relaxed_in": "r²SCAN", "starting_structure": "a calculated one from the Alexandria database"}, "values": {"mean_charges_e": {"Ti": 1.08, "Co": -1.33, "In": -0.73}, "charges_of_unlike_sites_e": {"Ti1": 0.81, "Ti2": 1.26, "Ti3": 0.89, "Ti4": 1.26, "Ti5": 1.08, "In1": -0.45, "In2": -0.76, "In3": -0.77}, "mean_basin_volumes_Å3": {"Ti": 12.2, "Co": 17.7, "In": 23.1}}, "ground_state": {"method": "r²SCAN", "program": "our DFT code", "energy_above_hull_meV_per_atom": 26, "magnetic_order": "antiferromagnetic"}, "run_times": {"this_property": ["Our DFT code, r²SCAN single point with Bader charges (48 atoms, 108 k-points, spin-polarised): 2.8 min on 16 vCPUs (AMD EPYC)."]}}